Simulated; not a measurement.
{"formula": "Sr2GeF8", "space_group": "C2/m", "property": "phonon spectrum", "method": {"name": "harmonic phonons by finite displacements in r²SCAN", "program": "Our DFT code for the forces and phonopy 4.13 for the interpolation, with our own scripts for the force constants and sums", "known_error": "In our tests of r²SCAN, 11 of 136 crystals with a measured structure had an imaginary mode, and in 7 crystals whose lowest mode was at 20i to 73i cm⁻¹, VASP's lay within 9 cm⁻¹ of it."}, "notes": ["The LO–TO splitting is from Born charges and ε∞ found by perturbation theory in our DFT code with r²SCAN.", "The optical frequencies at Γ are without the shift of the longitudinal modes.", "The zone's boundary is listed only where a wave doubles the cell.", "A negative frequency is an imaginary one.", "Wavevectors q are in the reciprocal axes of the conventional cell.", "The remaining notes are on the crystal's structure and ground state.", "The gap of a halide in r²SCAN is typically 25 to 35% too narrow, by our tests."], "caution": "Some of these results are doubtful; see the notes after them.", "values": {"has_imaginary_modes": null, "highest_frequency_cm-1": 717, "optical_frequencies_at_gamma_cm-1": [82, 102, 106, 116, 123, 134, 140, 149, 157, 180, 182, 225, 231, 246, 279, 287, 289, 301, 320, 327, 331, 334, 348, 365, 451, 491, 528, 546, 639, 671], "highest_longitudinal_frequency_at_gamma_cm-1": 717, "frequencies_at_zone_boundary_cm-1": {"q = (0, 0, 1/2)": [-14, 71, 82, 101, 110, 112, 117, 135, 141, 146, 149, 182, 189, 199, 210, 229, 258, 266, 267, 311, 318, 323, 335, 342, 350, 369, 378, 434, 487, 540, 582, 643, 684], "q = (1, 0, 1/2)": [16, 26, 90, 114, 117, 119, 123, 134, 137, 146, 149, 178, 186, 186, 210, 231, 256, 269, 269, 311, 313, 332, 336, 347, 357, 361, 367, 451, 523, 528, 549, 644, 679], "q = (1/2, 1/2, 1/2)": [26, 92, 99, 102, 107, 115, 118, 133, 138, 147, 149, 174, 189, 195, 203, 229, 251, 267, 276, 311, 318, 319, 332, 349, 354, 354, 381, 454, 503, 539, 561, 644, 681], "q = (1, 0, 0)": [36, 66, 68, 73, 86, 95, 107, 125, 133, 134, 150, 162, 184, 201, 226, 229, 240, 281, 291, 295, 297, 327, 329, 335, 347, 351, 383, 433, 501, 547, 577, 640, 684], "q = (1/2, 1/2, 0)": [59, 65, 86, 87, 100, 101, 107, 114, 117, 132, 138, 173, 187, 192, 223, 228, 244, 279, 293, 298, 320, 327, 329, 332, 342, 347, 374, 464, 494, 540, 574, 639, 683]}, "dispersion_cm-1": {"(ζ, 0, 0)": {"ζ = 0": [0, 0, 0, 82, 103, 106, 116, 123, 134, 140, 149, 180, 180, 182, 225, 231, 246, 279, 287, 301, 320, 327, 331, 334, 348, 355, 383, 451, 491, 528, 573, 639, 697], "ζ = 1/2*": [37, 57, 75, 88, 97, 97, 109, 115, 124, 130, 139, 160, 182, 204, 226, 230, 243, 278, 292, 299, 324, 327, 329, 335, 340, 347, 383, 441, 496, 539, 575, 639, 692], "ζ = 1": [36, 66, 68, 73, 86, 95, 107, 125, 133, 134, 150, 162, 184, 201, 226, 229, 240, 281, 291, 295, 297, 327, 329, 335, 347, 351, 383, 433, 501, 547, 577, 640, 684]}, "(0, ζ, 0)": {"ζ = 0": [0, 0, 0, 82, 102, 106, 116, 124, 134, 140, 157, 180, 182, 209, 226, 242, 246, 279, 287, 289, 301, 320, 327, 331, 348, 355, 365, 451, 491, 546, 593, 639, 671], "ζ = 1/3*": [-12, 31, 73, 83, 97, 105, 111, 125, 132, 134, 158, 173, 176, 212, 223, 233, 245, 280, 289, 292, 300, 322, 328, 330, 346, 357, 369, 458, 491, 547, 587, 640, 673], "ζ = 1/2*": [-1, 45, 85, 92, 100, 103, 104, 122, 126, 133, 156, 172, 173, 211, 222, 229, 243, 281, 291, 293, 299, 325, 328, 329, 345, 358, 373, 457, 492, 553, 578, 640, 675], "ζ = 1": [36, 66, 68, 73, 86, 95, 107, 125, 133, 134, 150, 162, 184, 201, 226, 229, 240, 281, 291, 295, 297, 327, 329, 335, 347, 351, 383, 433, 501, 547, 577, 640, 684]}, "(0, 0, ζ)": {"ζ = 0": [0, 0, 0, 82, 106, 116, 118, 123, 134, 140, 149, 161, 180, 182, 225, 231, 247, 287, 288, 301, 316, 320, 331, 334, 348, 355, 395, 451, 491, 528, 584, 639, 686], "ζ = 1/4*": [36, 59, 61, 95, 103, 117, 119, 127, 131, 149, 152, 169, 181, 183, 219, 227, 252, 271, 281, 309, 311, 327, 335, 340, 346, 361, 390, 442, 490, 535, 583, 641, 685], "ζ = 1/2": [-14, 71, 82, 101, 110, 112, 117, 135, 141, 146, 149, 182, 189, 199, 210, 229, 258, 266, 267, 311, 318, 323, 335, 342, 350, 369, 378, 434, 487, 540, 582, 643, 684]}}, "density_of_states": {"bin_width_cm-1": 40, "percent_of_modes": [2, 5, 13, 13, 9, 6, 7, 9, 14, 4, 0, 3, 3, 4, 2, 1, 3, 2], "percent_imaginary": "<0.1"}, "mean_frequency_cm-1": null, "zero_point_energy_meV_per_atom": null, "vibrational_entropy_J_per_K_mol_atoms": null, "isochoric_heat_capacity_J_per_K_mol_atoms": null}, "structure": {"cell": {"a": 9.854, "b": 7.479, "c": 4.677, "beta": 109.62}, "sites": [["Sr", "4i", 0.336, 0, 0.644], ["Ge", "2a", 0, 0, 0], ["F", "4i", 0.111, 0, 0.7727], ["F", "4i", 0.4069, 0, 0.1931], ["F", "8j", 0.1172, 0.1695, 0.242]], "relaxed_in": "r²SCAN", "starting_structure": "a calculated one from the Alexandria database"}, "ground_state": {"method": "r²SCAN", "program": "our DFT code", "energy_above_hull_meV_per_atom": 22, "magnetic_order": "none"}, "notes_on_the_results": {"notes": ["The force constants are from frozen waves at 9 distinct wavevectors, on a superlattice that is at least 13 Å across. One more wave was calculated, where the interpolation was imaginary. 3 further waves were calculated apart, and the interpolation doesn't use them.", "It isn't settled whether any mode is imaginary. The lowest calculated mode is 14i cm⁻¹ at q = (0, 0, 1/2). That mode's stiffness is within the calculation's noise of zero. It has 100% of its kinetic energy on F. F moves furthest.", "The sums over the modes don't count as values, since they need every mode to be real, which is in doubt. With every imaginary mode taken as a real one of the same size, the sums over the zone give a mean frequency of 274 cm⁻¹, a zero-point energy of 50.9 meV per atom, and at 298 K an entropy of 25.6 and a heat capacity of 21.0 J/(K·mol of atoms). The lowest gap in the spectrum runs from 258 to 265 cm⁻¹.", "The dispersion's lines are in the reciprocal axes of the conventional cell, and run from Γ up to the wave that doubles the primitive cell. A point with * is interpolated, which is least sure for the lowest branches, and can make a real mode imaginary. At ζ = 0 the longitudinal modes have their shift for that direction. Here the interpolation may well make the lowest modes too soft."]}, "run_times": {"this_property": ["Our DFT code, r²SCAN single point, 96 runs: from 8 s (11 atoms, 60 k-points) to 29 s (22 atoms, 32 k-points) on 4 vCPUs (AMD EPYC), summing to 32 min.", "Our DFT code, r²SCAN single point, 94 runs: from 9 s (44 atoms, 16 k-points) to 43 s (88 atoms, 12 k-points) on 16 vCPUs, summing to 28 min.", "Our DFT code, r²SCAN DFPT permittivity and Born charges with their ground state (11 atoms, 60 k-points, further k-points of its own for the field's response): 11 s on 16 vCPUs (AMD EPYC).", "phonopy, phonon spectrum and thermal properties from given force constants (11 atoms): 4 s on 4 vCPUs (AMD EPYC).", "phonopy, phonon density of states from given force constants (11 atoms): 2 s on 4 vCPUs (AMD EPYC).", "phonopy, phonon dispersion from given force constants (11 atoms): 2 s on 4 vCPUs (AMD EPYC).", "Together these used 9.8 vCPU-hours."]}}